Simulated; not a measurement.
{"material": "amorphous Fe₆₉B₃₁", "nominal_atomic_percent": {"B": 31.0, "Fe": 69.0}, "how_its_cells_were_made": "The learned potential PET-OMat-S 1.0 cooled 4 melts of about 100 atoms (starting temperature 2500 to 2600 K) at 69 to 72 K/ps, with its pressure corrected to DFT's, to 45% of their starting temperature, and then to 300 K in a few ps. VASP, in r²SCAN at one k-point, with collinear spin from a ferromagnetic start, then relaxed each glass's atoms and volume at 0 K. So fast a quench leaves more disorder than a real glass has, and the composition may really crystallise or unmix.", "cell": "Number 4 of 4. One cell's values scatter about the glass's.", "atoms_in_the_cell": {"B": 32, "Fe": 71}, "structure": {"method": "A learned potential's quench, relaxed in r²SCAN by VASP.", "cubic_cell_side_angstrom": 10.034, "positions_angstrom": {"B": [[3.14, 0.58, 3.84], [1.21, 7.83, 4.17], [6.29, 3.94, 9.5], [4.2, 9.34, 3.04], [2.75, 7.06, 4.04], [5.89, 9.53, 5.68], [7.97, 3.73, 9.19], [5.8, 4.87, 0.89], [7.28, 7.78, 9.06], [7.22, 4.63, 3.65], [2.24, 4.02, 2.67], [9.03, 0.2, 5.01], [8.8, 3.79, 3.42], [9.07, 4.43, 0.35], [8.26, 0.74, 8.12], [5.21, 5.8, 3.77], [8.96, 7.03, 9.18], [6.93, 3.0, 6.17], [4.68, 5.03, 7.1], [4.19, 7.5, 9.05], [0.04, 5.5, 6.33], [0.92, 9.18, 7.84], [5.56, 2.29, 5.31], [8.64, 2.2, 2.51], [1.99, 1.98, 9.21], [1.4, 5.06, 7.47], [1.92, 5.28, 9.21], [7.8, 7.69, 3.26], [5.55, 0.68, 0.39], [6.13, 7.84, 6.12], [2.21, 8.23, 6.93], [0.9, 2.05, 0.64]], "Fe": [[0.83, 9.97, 4.15], [9.88, 0.72, 6.7], [5.0, 2.87, 7.32], [3.12, 6.33, 7.71], [3.7, 2.69, 4.08], [4.14, 1.15, 1.99], [2.61, 8.82, 8.91], [0.77, 7.02, 8.09], [3.31, 5.1, 3.98], [0.5, 8.49, 0.18], [9.87, 0.54, 1.73], [5.83, 8.23, 4.06], [8.81, 2.23, 0.32], [3.01, 8.86, 5.02], [6.7, 1.92, 8.98], [4.32, 8.77, 7.13], [2.92, 3.58, 8.31], [4.15, 7.28, 2.66], [4.02, 1.17, 9.03], [2.96, 4.17, 6.07], [0.65, 3.29, 6.66], [8.16, 6.86, 7.08], [7.51, 3.84, 1.58], [9.01, 8.86, 8.28], [6.74, 1.52, 1.8], [9.58, 2.08, 4.44], [8.85, 5.73, 2.47], [1.92, 1.74, 5.31], [2.7, 6.81, 0.36], [8.43, 4.39, 5.52], [5.5, 0.67, 3.99], [2.2, 0.51, 0.6], [8.19, 7.79, 1.06], [5.41, 3.67, 2.81], [7.02, 6.32, 4.9], [0.3, 6.0, 0.43], [5.57, 4.35, 5.28], [1.48, 6.2, 2.59], [9.79, 8.17, 2.75], [2.24, 0.77, 7.48], [3.89, 5.15, 1.68], [6.12, 9.1, 1.88], [6.82, 4.59, 7.54], [4.52, 5.15, 9.27], [9.28, 5.08, 8.17], [8.57, 2.65, 7.49], [0.8, 4.23, 4.28], [5.51, 9.1, 9.22], [2.16, 8.95, 2.49], [0.59, 3.54, 9.22], [1.75, 1.85, 2.74], [7.18, 2.59, 4.03], [0.27, 8.44, 6.0], [7.72, 9.94, 0.03], [6.51, 6.24, 2.37], [3.95, 8.95, 0.84], [5.76, 6.79, 7.82], [7.44, 5.73, 9.78], [5.53, 7.02, 0.44], [4.96, 2.85, 0.48], [2.63, 3.31, 0.75], [0.23, 0.81, 9.06], [4.16, 0.89, 6.0], [1.77, 6.42, 5.68], [4.37, 6.62, 5.57], [6.89, 9.24, 7.46], [0.23, 3.6, 1.93], [8.01, 0.02, 3.23], [7.35, 1.02, 5.96], [9.51, 6.61, 4.62], [7.96, 8.6, 5.23]]}}, "density": {"method": "The volume that VASP's r²SCAN gave after the learned potential's quench.", "known_error": "Against 31 measured amorphous metals it was 3% high on average, and its root-mean-square error in a change was 9%.", "g_per_cm3": 7.09}}